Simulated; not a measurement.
{"formula": "YTaSn", "space_group": "P4/nmm", "property": "optical response and colour of a metal", "method": {"name": "r²SCAN", "program": "dft", "known_error": "In our tests on 21 metals, its reflectance near 633 nm missed the measured one by 4 percentage points in the median, but by 19 to 28 in copper, TiN and AuAl₂, and in an earlier test by 38 in VN."}, "notes": ["The spectrum is that of independent particles, without local fields or spin–orbit coupling. The free electrons' damping isn't calculated, but taken as 0.1 eV. The transitions between bands are smeared by 0.1 eV, and their lifetimes, which would smooth peaks and dips, are left out.", "A reflectance is a flat surface's at normal incidence, and the colour is that of its mirror reflection in daylight. They and ε are means over polarisations. The film is free-standing and has that mean ε, and the sunlight is AM1.5G. The sphere is far smaller than the wavelength, and a value for a range is a mean over photon energy. The dip is the lowest clear local minimum from 390 to 750 nm, and its place is only rough.", "These are the figures of the magnetic order that is given, and can change much with that order. The plasma energy and colour can be far off if the moments are false.", "The lowest plasmon is taken as the first energy at which ε₁ rises through zero with an ε₂ under 2, or under 5 if that zero is sharp. The strongest peak of energy loss can lie far higher. Over 8 eV ε₁ often grazes zero, so the plasmon can be many eV wide, and another zero could have counted. Its energy hasn't been tested against measurement.", "The remaining notes are on the crystal's structure and ground state.", "r²SCAN can give a metal moments that are too large, or that the real one lacks, and can choose the wrong order."], "values": {"unscreened_plasma_energy_of_free_electrons_eV": 3.39, "least_unscreened_plasma_energy_over_polarisations_eV": 1.96, "polarisation_of_plasmon_and_onset": "across c", "lowest_plasmon_eV": 15.48, "interband_onset_eV": null, "reflectance_percent": {"450 nm": 51, "550 nm": 48, "633 nm": 49, "650 nm": 50}, "permittivity_at_633_nm": {"ε1": 4.4, "ε2": 19}, "dip_in_reflectance": {"wavelength_nm": 580, "reflectance_percent": 47}, "interband_ε2": {"0.5 eV": 21, "0.75 eV": 16, "1 eV": 16, "1.25 eV": 18, "1.5 eV": 22, "2 eV": 18, "3 eV": 14, "5 eV": 7.9}, "colour_CIELAB": {"L*": 75, "a*": 0, "b*": -2, "C*": 2}, "sunlight_absorbed_by_an_opaque_piece_percent": 50, "daylight_through_a_10_nm_film_percent": 25, "width_of_hyperbolic_range_eV": 0.0, "absorption_of_a_small_sphere_in_water_um2_per_um3": {"400 to 700 nm": 14, "700 to 1350 nm": 4.8}, "mean_interband_ε2_from_800_to_2500_nm": 18}, "structure": {"origin_choice": 2, "cell": {"a": 4.179, "c": 8.169}, "sites": [["Y", "2c", 0.25, 0.25, 0.349], ["Ta", "2a", 0.75, 0.25, 0], ["Sn", "2c", 0.25, 0.25, 0.7505]], "relaxed_in": "r²SCAN", "starting_structure": "a calculated one from the Alexandria database"}, "ground_state": {"method": "r²SCAN", "program": "dft", "energy_above_hull_meV_per_atom": 107, "magnetic_order": "ferromagnetic"}, "notes_on_the_results": {"notes": ["The free electrons' plasma energy is 3.39 eV (3.9 across c and 2.0 along c). The plasmon is given for light polarised across c, where the crystal conducts best. That polarisation's ε₁ first rises through zero at 0.83 eV, but with an ε₂ of 20 that is too damped to count as a plasmon. The lowest zero that is sharp, or has little loss, is the plasmon at 15.48 eV.", "Up to 8 eV, the mean ε₂ of the transitions between bands has local peaks of 23 at 1.6 eV and 9.8 at 6.6 eV. For light polarised across c, the ε₂ of the transitions between bands is already over 1 at 0.3 eV, the lowest energy that is looked at, so no onset is given. A clear window, in which it stays under 1 just above the plasmon, is looked for only where the plasmon lies under 5 eV.", "The absorption of a small sphere of it in water has no strong, clear peak between 0.5 and 5 eV, but rises to 50 μm² per μm³ by 5 eV. The sphere's plasmon needs ε₁ near −3.5 and a small ε₂.", "From 3.01 eV to 4.20 eV, ε₁ is negative for one polarisation and positive for another, and that is the widest of several such stretches. But to count as hyperbolic it has to be larger in size than ε₂ in both, and no such range is 0.05 eV wide. Within that stretch it comes nearest at 3.64 eV, where ε is −2.5 + 9.9i across c and 1.4 + 8.9i along c."]}, "run_times": {"this_property": ["r²SCAN single point with independent-particle optics (6 atoms, 576 k-points, 101 bands, k·p interpolation between the k-points, spin-polarised): 2.4 min on 4 vCPUs (Intel Xeon)."]}}